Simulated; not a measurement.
{"formula": "MnAlW2O8", "space_group": "P-1", "property": "magnetic ordering temperature, exchange couplings and magnons", "method": {"name": "r²SCAN linear response, with a classical Monte Carlo", "program": "The DFT code and UppASD 6.0.2"}, "notes": ["The spins are turned slightly, with all the electrons free to relax, and the energy is mapped on E = −Σ J e·e over pairs of unit vectors, so a positive J favours parallel spins.", "The response leaves out the U with which the crystal was relaxed.", "The Curie–Weiss temperature is much rougher than an ordering temperature, and can have the wrong sign where couplings compete.", "A coupling's neighbours are the number of such pairs that an atom of its first site has, on average.", "An element's sites are numbered as they come in the structure.", "The values leave out spin–orbit coupling.", "The remaining notes are on the crystal's structure and ground state.", "The gap in r²SCAN+U may be too narrow, but a U on Mo or W can also open a gap in a crystal that is really a metal.", "The magnetic orders were compared without spin–orbit coupling, which is strong on W, and can change which is lowest.", "r²SCAN+U can choose the wrong magnetic order, or give one to a crystal that really has none."], "caution": "Some of these results are doubtful; see the notes after them.", "values": {"neel_temperature_K": 97, "mean_field_temperature_K": 282, "curie_weiss_temperature_K": -71, "model_keeps_the_order": true, "magnon_bandwidth_meV": 257, "fastest_magnon_speed_km_per_s": 7.4, "slowest_magnon_speed_km_per_s": 1.4, "mean_spins_with_what_they_induce_μB": {"Mn": 4.83, "W2": 0.67}, "chief_couplings": [{"pair": "W2–W2", "distance_Å": 3.08, "neighbours": 1, "spins": "opposed", "J_meV": -50.9}, {"pair": "W2–W2", "distance_Å": 3.11, "neighbours": 1, "spins": "parallel", "J_meV": 10.9}, {"pair": "Mn–W2", "distance_Å": 3.43, "neighbours": 1, "spins": "parallel", "J_meV": 11.4}, {"pair": "Mn–W2", "distance_Å": 3.52, "neighbours": 1, "spins": "opposed", "J_meV": -13.6}, {"pair": "Mn–W2", "distance_Å": 3.57, "neighbours": 1, "spins": "opposed", "J_meV": 8.8}, {"pair": "Mn–W2", "distance_Å": 3.61, "neighbours": 1, "spins": "opposed", "J_meV": -4.6}, {"pair": "Mn–W2", "distance_Å": 5.68, "neighbours": 1, "spins": "parallel", "J_meV": 4.4}, {"pair": "Mn–Mn", "distance_Å": 5.6, "neighbours": 1, "spins": "parallel", "J_meV": -3.1}, {"pair": "Mn–Mn", "distance_Å": 5.6, "neighbours": 2, "spins": "parallel", "J_meV": -0.1}]}, "structure": {"cell": {"a": 5.015, "b": 5.603, "c": 9.17, "alpha": 90.35, "beta": 88.59, "gamma": 88.92}, "sites": [["Mn", "2i", 0.2447, 0.1538, 0.2592], ["Al", "2i", 0.2533, 0.1626, 0.7402], ["W", "2i", 0.2444, 0.6766, -0.0028], ["W", "2i", 0.2449, 0.6621, 0.496], ["O", "2i", 0.0594, 0.3853, 0.1095], ["O", "2i", 0.0667, 0.8546, 0.1355], ["O", "2i", 0.0811, 0.3818, 0.6227], ["O", "2i", 0.1275, 0.8918, 0.6312], ["O", "2i", 0.3797, 0.8981, 0.8767], ["O", "2i", 0.4141, 0.3871, 0.3945], ["O", "2i", 0.4268, 0.3861, 0.8915], ["O", "2i", 0.4266, 0.8609, 0.3548]], "relaxed_in": "r²SCAN+U (U = 1.7 eV on Mn and 3 eV on W)", "starting_structure": "a calculated one from the Materials Project"}, "ground_state": {"method": "r²SCAN+U", "program": "dft", "energy_above_hull_meV_per_atom": 72, "magnetic_order": "antiferromagnetic"}, "notes_on_the_results": {"notes": ["In this calculation it is an insulator, with a gap of 0.24 eV. That is judged on a k-mesh, between whose points so narrow a gap may close.", "All of one atom's couplings add up to: Mn +33.3, W2 +88.8 meV. In such a sum each counts as positive where it favours this order. The model fades them out between 7 and 14 Å, and each sum is of the faded ones, though the chief couplings are given whole. In the model, parallel spins lie 42 meV per spin above this order, with the structure held.", "In the model this order is stable against every small turn, so no spiral, canting or other order lies lower.", "The magnons are from linear spin-wave theory without anisotropy. The highest magnons lie above this calculation's gap of about 0.24 eV, though the theory assumes that they lie far below the electrons' own excitations. So their bandwidth may be far too high.", "The response is on a k-mesh of 54 points, with a smearing of 0.05 eV.", "Moments on 4d and 5d elements, here W, often shrink when they're turned far, which this model leaves out.", "With the same couplings, quantum spins that all had one S would have mean-field and Curie–Weiss temperatures (S + 1)/S times as large as these classical ones. But the model's moments differ in size, and if the real spins do too, no such factor holds.", "For Cr, Mn, Fe and Ni, r²SCAN's couplings are usually too strong (judging by Alaei et al., arXiv:2504.15764). Classical spins order too low, which partly hides that in the temperature.", "The remaining notes are on the crystal's structure and ground state.", "A U works against bonds between atoms of Mo or W, and favours moments in their place. In this crystal, atoms of Mo or W have moments, and their polyhedra share edges or faces. Not all such neighbours really bond. But if these do, their moments, their couplings and the gap may be false, and a form with shorter bonds may be more stable. An oxide may also seem much more stable than it is: of 36 with such moments, the U lowered the energy above the hull in 28, and by over 100 meV per atom in 11."]}, "run_times": {"this_property": ["r²SCAN single point (48 atoms, 32 k-points, spin-polarised, light settings): 50 s on 16 vCPUs (Intel Xeon).", "r²SCAN single point with exchange couplings (48 atoms, 54 k-points, spin-polarised): 20 min on 16 vCPUs (Intel Xeon).", "UppASD, classical Heisenberg Monte Carlo temperature scan with the model's ground state and spin waves (8 spins and 696 couplings per cell, supercells of some thousands of spins): 2.0 min on 2 vCPUs (AMD EPYC).", "Together these used 5.6 vCPU-hours."]}}